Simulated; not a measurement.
{"formula": "Li4SrP2", "space_group": "R-3m", "property": "point defect", "of": {"defect": "interstitial Li"}, "method": {"name": "DD-RSH-CAM supercell at one k-point, with the atoms held where r²SCAN left them after a search in PBEsol, and corrected for its size", "program": "VASP 6.6.1, with our DFT code for the band gap and the permittivities, and pydefect 0.10.1 for the correction"}, "notes": ["Charges from +1 to −1 were calculated, in a supercell of 49 atoms whose images lie 10.2 Å apart. There, at one mean-value k-point, away from Γ, VASP relaxed six defect structures with PBEsol, and then, with r²SCAN, the best at each charge that the defect held. A relaxation stops, often at its first step in the second functional, once it is predicted to gain under 4 meV more in the first or 8 meV in the second, and that gain is counted. One that runs out of steps may have up to 50 meV left. The size correction (after Kumagai and Oba) uses a static permittivity of 13.2 to 17.6 by axis.", "Only its likeliest places were calculated, so a lower one may have been missed. Only the nearest neighbours are listed, so longer bonds may be left out.", "A shallow level's depth isn't the hybrid's own, since the model takes its mass and permittivity from the study in r²SCAN.", "The remaining notes are on the crystal's structure and ground state.", "The gap in r²SCAN is typically 20 to 30% too narrow, by our tests."], "caution": "Some of these results are doubtful; see the notes after them.", "structure": {"cell": {"a": 4.284, "c": 23.526}, "sites": [["Li", "6c", 0, 0, 0.1377], ["Li", "6c", 0, 0, 0.4298], ["Sr", "3a", 0, 0, 0], ["P", "6c", 0, 0, 0.2458]], "relaxed_in": "r²SCAN", "starting_structure": "a calculated one from the Materials Project"}, "values": {"host_band_gap_eV": 1.94, "stable_charges": [1, 0], "transition_levels": [{"charges": "+1/0", "above_valence_band_eV": 1.91, "below_conduction_band_eV": 0.03, "kind": "shallow donor"}]}, "ground_state": {"method": "r²SCAN", "program": "our DFT code", "energy_above_hull_meV_per_atom": 0, "magnetic_order": "none"}, "notes_on_the_results": {"notes": ["VASP then ran DD-RSH-CAM on two of the defect's structures and on the perfect cell, with the atoms held. Those are the states that were stable in r²SCAN or might become so, and the hybrid hasn't tested any other charge. The valence-band top is the perfect cell's highest level, moved by r²SCAN's step from its k-point to the true top, and the gap of 1.9 eV is DD-RSH-CAM's by our DFT code. DD-RSH-CAM's share of exact exchange falls from 100% at short range to 15% at long range, which is the inverse of the crystal's electronic permittivity, and is half way between at 0.4 Å.", "As the Fermi level rises through the gap, the defect's charge goes from +1 to 0. (+1/0) is shallow: no deeper state of its electron was found, and a hydrogen-like model with a calculated band mass of 0.45 free-electron masses binds it by roughly 0.029 eV. No negative state was found to be stable in the gap.", "Counting from the valence-band top, the study from r²SCAN's energies, in HSE06's gap of 1.7 eV, has (+1/0) shallow, about 0.029 eV from the conduction-band bottom by a hydrogen-like model.", "At a charge of +1, it has 8 Li at 2.31 to 2.76 Å and 3 P at 2.77 to 2.82 Å, and one Li atom has moved 1.1 Å away from it.", "In DD-RSH-CAM some of the charge is in a band at a charge of 0, so that state is left out.", "These further numbers aren't settled. A state at a charge of 0 isn't counted, since some of the charge is in a band. If it is counted, then by DD-RSH-CAM's own states, at +1 and 0, (+1/0) lies 0.02 eV below the conduction-band bottom. The energy of so spread an electron depends on the cell. At its one k-point, the perfect crystal's lowest empty level lies 0.41 eV above the conduction-band bottom, and the electron gains up to 0.29 eV by exchange with itself."], "on_the_method": {"known_error": "This sort of defect wasn't checked systematically, but donors' levels deeper than 0.1 eV were 0.4 eV from measured ones on average, and anion vacancies' 0.2 eV."}}, "run_times": {"this_property": ["Our DFT code, r²SCAN DFPT permittivity and Born charges with their ground state (7 atoms, 196 k-points, further k-points of its own for the field's response): 11 s on 16 vCPUs (AMD EPYC).", "Our DFT code, RPA@r²SCAN dielectric matrix at one q-point with its ground state (7 atoms, 4 k-points, 1,119 empty bands, 150 eV screening cutoff): 5 s on 16 vCPUs (AMD EPYC).", "Our DFT code, DD-RSH-CAM single point (7 atoms, 196 k-points): 30 s on 16 vCPUs (Intel Xeon).", "Our DFT code, DD-RSH-CAM's screened stand-in single point with band energies (7 atoms, 196 k-points, bands at 1 k-point): 52 s on 16 vCPUs (Intel Xeon).", "Our DFT code, r²SCAN single point (7 atoms, 81 k-points): 5 s on 4 vCPUs (AMD EPYC).", "Our DFT code, HSE06 single point with band energies (7 atoms, 196 k-points, bands at 1 k-point): 28 s on 16 vCPUs (Intel Xeon).", "Our DFT code, r²SCAN single point with band energies (7 atoms, 196 k-points, bands at 4 k-points): 3 s on 4 vCPUs (AMD EPYC).", "Our DFT code, r²SCAN DFPT Γ-point phonons, permittivity and Born charges with their ground state (7 atoms, 196 k-points, further k-points of its own for the field's response): 18 s on 16 vCPUs (AMD EPYC).", "pydefect, finite-size charge corrections, 7 runs: 2 to 4 s each on 4 vCPUs, summing to 16 s.", "Its runs, timed or not, include those on the perfect crystal, and the semilocal search for the defect's structures."]}}